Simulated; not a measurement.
{"material": "amorphous SiO₂/largely crystalline HfO₂ with an oxide layer of 75% La and 25% Hg", "family": "dipole layers between amorphous silica and largely crystalline hafnia", "design": {"dopant": "La", "codopant": "Hg", "share": 25}, "added_cations_1e14_per_cm2": {"Hg": 1.81, "La": 5.44}, "method": "Learned potentials made this structure. NEP89 quenched the two films, and PET-MAD relaxed them, and then, with every mass set to 25 u, melted the middle of the stack at 5000 K, held it at 3200 K for 4.5 ps, cooled it to 1400 K in 9 ps and then to 100 K, and relaxed it. r²SCAN at 500 eV (PAW, Γ point, dipole correction) then relaxed it for up to 12 steps, towards 0.12 eV/Å. Atoms tagged 0 stayed where the potentials put them, and those tagged 2 moved as one body. The undoped stacks' and crystalline oxides' values were calculated beforehand in the DFT code, with the same PAW files. A threshold shift is the vacuum step of a blank, which is the same stack with a layer of HfO₂, less this stack's.", "check_against_measurements": "This method missed its check: for six elements, differences between mean shifts were 0.32 V off, where 0.25 was allowed and predicting no change gives 0.44. That supports a large change's direction, and not its size. The other quantities are unchecked. No measured shift was compared for Hg.", "limits": "There is no silicon channel, gate metal or fixed charge, and the layer was put at the interface by hand. The potentials have no explicit long-range electrostatics. PET-MAD's energies favour large dipoles more than r²SCAN's do, so it probably exaggerates differences between layers. The slab's free faces can set its gap. The melt's height is fixed by an assumed volume for each oxide, which the added thickness mostly repeats.", "note": "This is one small glass. Its step scatters from glass to glass by 0.6 to 1.2 V, depending on the layer, so only the mean of many is a prediction. A state's shares are as the DFT code divides it among the atoms, and another division would give other shares.", "zero_of_the_shifts": "The blank only adds HfO₂ to HfO₂, which should shift nothing, yet its vacuum step lies 0.26 ± 0.05 V from that of the stack with no layer, for an unknown cause. So the zero of these shifts is unsure by about that much, and those from the blank were mostly more negative than the measured ones.", "threshold_shift_of_all_cells_V": {"mean": -0.756, "standard_error": 0.068, "cells": 102, "mean_from_the_stack_with_no_layer": -0.483}, "r2SCAN": {"vacuum_step_hafnia_less_silica_eV": -0.441, "slab_gap_eV": 3.004, "highest_filled_state_shares": {"Si": 0.0, "O": 0.95, "Hf": 0.05, "La": 0.0, "Hg": 0.0}, "lowest_empty_state_shares": {"Si": 0.0, "O": 0.51, "Hf": 0.06, "La": 0.04, "Hg": 0.39}, "threshold_shift_V": -1.087, "largest_force_left_eV_per_angstrom": 0.087, "dopants": {"Hg": {"effective_coordination_number": 2.85, "oxygen_bond_angstrom": 2.107, "share_of_its_oxygens_on_Si": 0.0, "share_of_its_oxygens_on_Hf": 0.8}, "La": {"effective_coordination_number": 5.64, "oxygen_bond_angstrom": 2.411, "share_of_its_oxygens_on_Si": 0.32, "share_of_its_oxygens_on_Hf": 0.75}}, "Si_O_Si_bridges": 43, "oxygens_on_one_Si": 10, "O_O_bonds": 0}, "structure_from_the_learned_potentials": {"cell_angstrom": [10.5, 10.5, 29.0], "elements": "Si O O O O O O O O O Si O Si O O Si Si Si O O O O Si O O O O O Si O O Si O O O Si Si O O O O O O O O Si O Si O O Si Si Si O Si Si Si Si O O Si O O Si O O O Si O O Si O O O Hf Hf Hf O O Hf Hf O O O O Hf O O O Hf O O Hf O O O Hf O O Hf Hf Hf O Hf O O O O Hf O Hf O O O Hf Hf O O O O Hf O Hf O Hf O O O O Hf O O O O O O O Hf O O O O Hf Hf O La Hg O La O La La O O O La O O O O La O Hg", "tags": "1011111110001011000010010010010011111100010010001011111110001100110001112112111111112222111212121212212112212222211121222121221212221121112112221111111111111111111", "positions_angstrom": [[6.448, 4.076, 11.376], [1.604, 3.578, 8.426], [9.131, 1.357, 9.629], [1.101, 1.823, 10.251], [4.998, 3.68, 12.037], [7.95, 9.608, 9.535], [7.313, 0.112, 11.943], [5.996, 4.472, 9.841], [5.448, 9.622, 10.467], [5.848, 6.997, 8.789], [1.526, 3.075, 6.893], [8.261, 9.441, 5.162], [7.162, 1.445, 12.842], [1.726, 1.472, 6.828], [7.196, 5.431, 11.843], [0.325, 5.319, 11.994], [8.939, 3.014, 5.808], [4.393, 4.19, 6.835], [9.164, 0.213, 7.285], [5.529, 4.785, 5.777], [2.92, 10.148, 9.962], [5.599, 0.946, 5.99], [9.341, 0.075, 5.667], [0.262, 4.524, 13.373], [7.541, 5.536, 7.346], [2.897, 3.779, 6.229], [4.585, 1.575, 10.18], [0.413, 10.182, 5.405], [8.28, 0.438, 8.605], [1.739, 6.118, 11.881], [4.138, 5.215, 8.068], [7.196, 8.347, 5.794], [0.301, 4.335, 10.672], [7.383, 8.028, 11.569], [0.334, 9.869, 10.006], [10.368, 0.836, 10.601], [1.661, 9.291, 9.299], [5.694, 1.33, 13.59], [1.435, 9.415, 7.645], [3.192, 10.084, 5.757], [8.231, 4.339, 5.105], [10.112, 0.84, 12.16], [5.116, 2.912, 7.531], [6.744, 0.899, 8.32], [8.308, 6.61, 9.592], [7.1, 5.345, 5.787], [7.702, 2.66, 6.832], [7.386, 6.855, 8.29], [4.01, 6.159, 10.474], [7.171, 6.848, 5.106], [1.403, 3.371, 9.994], [5.0, 5.697, 9.324], [3.932, 2.662, 11.26], [7.316, 2.766, 11.846], [4.446, 0.046, 9.557], [8.143, 6.621, 11.214], [7.045, 9.455, 10.862], [1.708, 10.411, 6.389], [7.702, 8.119, 7.323], [9.097, 1.572, 5.016], [1.844, 8.55, 14.936], [1.782, 6.938, 14.99], [4.488, 10.1, 7.986], [6.295, 1.896, 7.129], [2.025, 7.809, 9.869], [3.282, 1.89, 12.5], [5.653, 8.899, 5.812], [4.717, 10.113, 6.377], [10.487, 3.394, 6.319], [2.892, 3.65, 10.564], [2.808, 7.043, 11.11], [3.491, 8.841, 15.064], [4.669, 6.029, 23.984], [8.852, 2.036, 19.38], [5.076, 2.222, 18.371], [6.108, 9.532, 22.457], [4.105, 2.373, 14.5], [6.668, 5.978, 14.84], [4.433, 6.708, 16.718], [5.012, 6.21, 18.568], [2.357, 7.708, 19.909], [8.906, 6.349, 19.705], [3.428, 2.811, 19.369], [9.088, 0.395, 16.66], [2.228, 6.031, 23.932], [0.858, 2.532, 22.452], [9.92, 9.531, 23.983], [4.993, 0.782, 22.166], [5.654, 4.251, 18.225], [2.132, 0.94, 19.697], [9.481, 7.514, 17.112], [10.242, 7.782, 22.169], [7.14, 0.906, 15.939], [4.994, 7.78, 22.17], [3.514, 5.82, 19.865], [10.244, 4.282, 22.168], [10.396, 6.151, 18.415], [2.228, 2.532, 23.925], [6.502, 0.642, 18.033], [8.774, 4.28, 23.561], [6.111, 2.531, 22.462], [7.541, 0.591, 19.796], [9.92, 6.031, 23.983], [7.544, 7.835, 19.836], [1.525, 9.579, 20.332], [4.994, 4.28, 22.169], [2.269, 0.779, 21.97], [6.527, 7.609, 18.14], [0.859, 6.032, 22.457], [2.228, 9.535, 23.93], [3.521, 4.279, 23.558], [7.479, 2.534, 23.939], [7.522, 4.277, 21.976], [5.248, 1.974, 16.213], [2.186, 4.308, 19.785], [9.803, 2.275, 17.566], [7.521, 0.786, 21.977], [1.081, 7.901, 18.37], [7.52, 7.781, 21.976], [4.669, 9.53, 23.981], [3.522, 0.779, 23.555], [1.542, 4.908, 17.971], [6.108, 6.03, 22.459], [6.302, 6.156, 20.297], [3.523, 7.78, 23.559], [7.478, 9.534, 23.93], [6.398, 9.485, 20.393], [2.271, 4.283, 21.971], [0.979, 6.045, 20.301], [8.773, 7.78, 23.559], [9.922, 2.53, 23.981], [10.242, 0.78, 22.165], [9.536, 4.352, 17.94], [4.036, 8.134, 19.053], [4.669, 2.528, 23.984], [1.06, 2.605, 20.319], [0.682, 0.751, 18.272], [10.289, 9.408, 17.699], [7.479, 6.032, 23.932], [6.54, 9.543, 15.661], [0.335, 2.614, 15.905], [2.271, 7.781, 21.975], [0.858, 9.531, 22.456], [8.774, 0.781, 23.56], [8.811, 9.454, 19.226], [4.68, 9.283, 17.201], [7.323, 4.374, 15.808], [7.899, 2.711, 16.761], [3.574, 10.037, 12.913], [9.6, 6.411, 11.853], [7.754, 4.208, 19.602], [0.235, 0.826, 14.35], [3.732, 0.548, 18.504], [1.458, 9.336, 13.551], [3.476, 4.234, 14.795], [1.245, 4.68, 15.426], [6.216, 2.25, 20.136], [2.726, 1.13, 14.835], [3.581, 7.859, 12.272], [8.137, 1.413, 14.148], [4.314, 6.477, 14.509], [0.914, 9.379, 15.996], [7.636, 7.6, 15.962]]}, "structure_after_r2SCAN": {"cell_angstrom": [10.5, 10.5, 29.0], "elements": "Si O O O O O O O O O Si O Si O O Si Si Si O O O O Si O O O O O Si O O Si O O O Si Si O O O O O O O O Si O Si O O Si Si Si O Si Si Si Si O O Si O O Si O O O Si O O Si O O O Hf Hf Hf O O Hf Hf O O O O Hf O O O Hf O O Hf O O O Hf O O Hf Hf Hf O Hf O O O O Hf O Hf O O O Hf Hf O O O O Hf O Hf O Hf O O O O Hf O O O O O O O Hf O O O O Hf Hf O La Hg O La O La La O O O La O O O O La O Hg", "tags": "1011111110001011000010010010010011111100010010001011111110001100110001112112111111112222111212121212212112212222211121222121221212221121112112221111111111111111111", "positions_angstrom": [[6.454, 4.147, 11.34], [1.604, 3.578, 8.426], [9.13, 1.445, 9.537], [1.06, 1.929, 10.347], [4.991, 3.764, 11.976], [7.967, 9.66, 9.592], [7.097, 0.186, 11.965], [5.998, 4.52, 9.807], [5.414, 9.618, 10.411], [5.848, 6.997, 8.789], [1.526, 3.075, 6.893], [8.261, 9.441, 5.162], [7.078, 1.554, 12.82], [1.726, 1.472, 6.828], [7.226, 5.484, 11.807], [0.3, 5.411, 11.935], [8.939, 3.014, 5.808], [4.393, 4.19, 6.835], [9.164, 0.213, 7.285], [5.529, 4.785, 5.777], [2.893, 10.225, 9.933], [5.599, 0.946, 5.99], [9.341, 0.075, 5.667], [0.142, 4.53, 13.239], [7.541, 5.536, 7.346], [2.897, 3.779, 6.229], [4.604, 1.63, 10.105], [0.413, 10.182, 5.405], [8.28, 0.438, 8.605], [1.744, 6.178, 11.895], [4.138, 5.215, 8.068], [7.196, 8.347, 5.794], [0.314, 4.497, 10.566], [7.362, 8.091, 11.57], [0.325, 9.972, 9.985], [10.307, 0.927, 10.571], [1.637, 9.352, 9.295], [5.666, 1.604, 13.7], [1.435, 9.415, 7.645], [3.192, 10.084, 5.757], [8.231, 4.339, 5.105], [9.898, 0.906, 12.084], [5.116, 2.912, 7.531], [6.744, 0.899, 8.32], [8.316, 6.66, 9.583], [7.1, 5.345, 5.787], [7.702, 2.66, 6.832], [7.386, 6.855, 8.29], [3.986, 6.218, 10.454], [7.171, 6.848, 5.106], [1.394, 3.45, 9.996], [4.981, 5.726, 9.319], [3.962, 2.731, 11.169], [7.293, 2.823, 11.785], [4.435, 0.08, 9.542], [8.145, 6.704, 11.204], [6.989, 9.513, 10.875], [1.708, 10.411, 6.389], [7.702, 8.119, 7.323], [9.097, 1.572, 5.016], [1.426, 8.662, 14.837], [1.319, 7.063, 14.874], [4.488, 10.1, 7.986], [6.295, 1.896, 7.129], [1.981, 7.862, 9.85], [3.306, 1.94, 12.384], [5.653, 8.899, 5.812], [4.717, 10.113, 6.377], [10.487, 3.394, 6.319], [2.899, 3.727, 10.521], [2.779, 7.104, 11.074], [3.063, 8.951, 15.016], [4.176, 6.217, 23.808], [8.389, 2.235, 19.226], [4.617, 2.398, 18.24], [5.615, 9.72, 22.281], [3.843, 2.54, 14.38], [6.292, 6.191, 14.664], [3.97, 6.825, 16.587], [4.537, 6.375, 18.434], [1.874, 7.876, 19.743], [8.423, 6.548, 19.53], [2.929, 3.013, 19.144], [8.656, 0.572, 16.567], [1.735, 6.219, 23.756], [0.365, 2.72, 22.276], [9.427, 9.719, 23.807], [4.5, 0.97, 21.99], [5.214, 4.428, 18.073], [1.671, 1.127, 19.542], [9.006, 7.743, 16.968], [9.749, 7.97, 21.993], [6.721, 1.099, 15.752], [4.502, 7.968, 21.994], [3.021, 5.987, 19.698], [9.751, 4.47, 21.992], [9.897, 6.35, 18.244], [1.735, 2.72, 23.749], [6.081, 0.821, 17.862], [8.281, 4.468, 23.384], [5.618, 2.719, 22.286], [7.092, 0.776, 19.635], [9.427, 6.219, 23.807], [7.065, 8.032, 19.672], [1.022, 9.761, 20.141], [4.501, 4.468, 21.993], [1.776, 0.967, 21.794], [6.05, 7.797, 17.974], [0.366, 6.22, 22.281], [1.735, 9.723, 23.754], [3.028, 4.467, 23.382], [6.986, 2.722, 23.763], [7.029, 4.465, 21.8], [4.82, 2.147, 16.13], [1.688, 4.483, 19.625], [9.338, 2.466, 17.422], [7.028, 0.975, 21.8], [0.623, 8.067, 18.197], [7.028, 7.969, 21.8], [4.176, 9.718, 23.805], [3.029, 0.968, 23.379], [1.046, 5.08, 17.817], [5.615, 6.218, 22.283], [5.818, 6.353, 20.132], [3.03, 7.968, 23.383], [6.985, 9.723, 23.754], [5.92, 9.682, 20.21], [1.778, 4.471, 21.795], [0.482, 6.228, 20.125], [8.28, 7.969, 23.383], [9.429, 2.718, 23.804], [9.749, 0.969, 21.989], [9.029, 4.562, 17.735], [3.559, 8.29, 18.903], [4.176, 2.717, 23.808], [0.577, 2.783, 20.148], [0.252, 0.941, 18.108], [9.846, 9.616, 17.596], [6.986, 6.22, 23.756], [6.074, 9.745, 15.462], [-0.026, 2.775, 15.834], [1.778, 7.969, 21.799], [0.366, 9.719, 22.28], [8.281, 0.969, 23.384], [8.356, 9.639, 19.099], [4.277, 9.472, 17.114], [6.908, 4.585, 15.644], [7.467, 2.896, 16.553], [3.247, 10.129, 12.899], [9.618, 6.544, 11.811], [7.272, 4.399, 19.431], [-0.054, 0.963, 14.319], [3.299, 0.721, 18.395], [1.147, 9.425, 13.413], [3.177, 4.364, 14.64], [0.957, 4.786, 15.372], [5.743, 2.429, 19.982], [2.436, 1.299, 14.664], [3.523, 7.969, 12.21], [8.053, 1.483, 14.101], [3.946, 6.613, 14.398], [0.475, 9.525, 15.85], [7.204, 7.86, 15.819]]}, "run_times": ["melt and quench of 2 cells with the learned potential PET-MAD, 64 runs (163 atoms): 2,840 to 6,545 s each on 4 vCPUs (AMD EPYC, Intel Xeon).", "r²SCAN relaxation, 112 runs (163 atoms): 130 to 1,193 s each on 16 vCPUs (AMD EPYC, Intel Xeon).", "HSE06 single point, 4 runs (163 atoms): 837 to 1,008 s each on 16 vCPUs (Intel Xeon)."]}